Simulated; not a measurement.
{"formula": "Sr2GaGeN", "space_group": "P2_1/m", "property": "phonon spectrum", "method": {"name": "harmonic phonons by finite displacements in r²SCAN", "program": "The DFT code for the forces and phonopy 4.13 for the interpolation, with our own scripts for the force constants and sums", "known_error": "In our tests of r²SCAN on insulators without moments, the highest optical frequency at Γ, without any longitudinal shift, was typically 1.3% from the measured one (91 crystals) and the entropy at 298 K 1.2% (62), with nine in ten within about 6 and 4%, but one soft polar mode was 30% too low."}, "notes": ["The force constants are from frozen waves at 8 distinct wavevectors, on a superlattice that is at least 8 Å across.", "On a superlattice under 10 Å across the displacements may be off by 5% or more, since it has few of the long waves on which they rest.", "The sums over the modes are given whether or not the crystal survives to each temperature, and leave out anharmonicity and thermal expansion.", "An instability between the calculated wavevectors could be missed, as could a weak one to a uniform strain.", "The Debye temperature is that of a Debye spectrum with the same mean frequency, and can lie far from the usual one, which rests on the sound waves.", "The dispersion's lines are in the reciprocal axes of the conventional cell, and run from Γ up to the wave that doubles the primitive cell. A point with * is interpolated, which is least sure for the lowest branches, and can make a real mode imaginary. On a superlattice under 10 Å across, a low mode with * can be off by half or more, as one was in our test of HfVGe. Without the LO–TO splitting, its longitudinal modes may be too low at ζ = 0, and any interpolated point is less sure.", "Wavevectors q are in the reciprocal axes of the conventional cell."], "caution": "Some of these results are doubtful; see the notes after them.", "structure": {"cell": {"a": 6.915, "b": 4.065, "c": 8.772, "beta": 108.63}, "sites": [["Sr", "2e", 0.1871, 0.25, 0.3776], ["Sr", "2e", 0.2016, 0.25, 0.9661], ["Ga", "2e", 0.5351, 0.25, 0.7533], ["Ge", "2e", 0.6747, 0.25, 0.2987], ["N", "2e", 0.8224, 0.25, 0.8293]], "relaxed_in": "r²SCAN", "starting_structure": "a calculated one from the Materials Project"}, "values": {"has_imaginary_modes": false, "highest_frequency_cm-1": 651, "optical_frequencies_at_gamma_cm-1": [67, 76, 92, 94, 97, 102, 105, 109, 116, 117, 120, 136, 141, 143, 146, 166, 175, 234, 236, 239, 248, 255, 268, 284, 287, 603, 633], "frequencies_at_zone_boundary_cm-1": {"q = (0, 0, 1/2)": [43, 43, 55, 56, 77, 82, 96, 100, 101, 102, 106, 112, 121, 131, 132, 138, 145, 148, 165, 177, 235, 235, 238, 247, 260, 263, 309, 315, 613, 633], "q = (1/2, 0, 1/2)": [49, 49, 62, 72, 85, 88, 93, 94, 102, 105, 111, 113, 123, 128, 131, 141, 147, 149, 164, 168, 235, 235, 240, 247, 261, 266, 288, 292, 636, 651], "q = (1/2, 0, 0)": [58, 60, 63, 67, 73, 88, 95, 96, 96, 103, 111, 113, 123, 127, 132, 138, 141, 148, 169, 170, 234, 235, 241, 247, 263, 265, 272, 299, 641, 651], "q = (1/2, 1/2, 1/2)": [77, 77, 89, 89, 97, 97, 107, 107, 113, 113, 118, 118, 125, 125, 141, 141, 151, 151, 173, 173, 230, 230, 244, 244, 253, 253, 327, 327, 605, 605], "q = (1/2, 1/2, 0)": [79, 79, 89, 89, 99, 99, 103, 103, 109, 109, 117, 117, 136, 136, 138, 138, 148, 148, 174, 174, 231, 231, 244, 244, 251, 251, 328, 328, 605, 605], "q = (0, 1/2, 0)": [85, 85, 93, 93, 98, 98, 109, 109, 110, 110, 124, 124, 132, 132, 138, 138, 147, 147, 164, 164, 228, 228, 242, 242, 251, 251, 339, 339, 612, 612], "q = (0, 1/2, 1/2)": [86, 86, 89, 89, 99, 99, 106, 106, 112, 112, 124, 124, 129, 129, 143, 143, 146, 146, 166, 166, 228, 228, 242, 242, 250, 250, 342, 342, 612, 612]}, "dispersion_cm-1": {"(ζ, 0, 0)": {"ζ = 0": [0, 0, 0, 67, 76, 92, 94, 97, 102, 105, 109, 116, 117, 120, 136, 141, 143, 146, 166, 175, 234, 236, 239, 248, 255, 268, 284, 287, 603, 633], "ζ = 1/4*": [34, 35, 58, 72, 77, 85, 93, 95, 96, 107, 108, 110, 118, 124, 137, 141, 143, 149, 164, 176, 234, 235, 239, 248, 259, 267, 278, 294, 621, 643], "ζ = 1/2": [58, 60, 63, 67, 73, 88, 95, 96, 96, 103, 111, 113, 123, 127, 132, 138, 141, 148, 169, 170, 234, 235, 241, 247, 263, 265, 272, 299, 641, 651]}, "(0, ζ, 0)": {"ζ = 0": [0, 0, 0, 67, 76, 92, 94, 97, 102, 105, 109, 116, 117, 120, 136, 141, 143, 146, 166, 175, 234, 236, 239, 248, 255, 268, 284, 287, 603, 633], "ζ = 1/4*": [53, 60, 78, 87, 87, 90, 99, 106, 110, 111, 111, 116, 120, 127, 140, 141, 147, 151, 166, 167, 230, 232, 241, 245, 265, 269, 300, 306, 605, 626], "ζ = 1/2": [85, 85, 93, 93, 98, 98, 109, 109, 110, 110, 124, 124, 132, 132, 138, 138, 147, 147, 164, 164, 228, 228, 242, 242, 251, 251, 339, 339, 612, 612]}, "(0, 0, ζ)": {"ζ = 0": [0, 0, 0, 67, 76, 92, 94, 97, 102, 105, 109, 116, 117, 120, 136, 141, 143, 146, 166, 175, 234, 236, 239, 248, 255, 268, 284, 287, 603, 633], "ζ = 1/4*": [26, 26, 43, 64, 68, 94, 95, 99, 100, 104, 110, 113, 120, 125, 133, 139, 144, 148, 164, 176, 234, 236, 238, 248, 257, 266, 296, 303, 608, 633], "ζ = 1/2": [43, 43, 55, 56, 77, 82, 96, 100, 101, 102, 106, 112, 121, 131, 132, 138, 145, 148, 165, 177, 235, 235, 238, 247, 260, 263, 309, 315, 613, 633]}}, "density_of_states": {"bin_width_cm-1": 40, "percent_of_modes": [1, 9, 30, 21, 6, 8, 12, 5, 2, 0, 0, 0, 0, 0, 0, 6, 1]}, "mean_frequency_cm-1": 187, "mean_frequency_by_element_cm-1": {"Sr": 119, "Ga": 181, "Ge": 142, "N": 375}, "debye_temperature_of_the_mean_frequency_K": 359, "widest_gap_cm-1": 261, "branch_groups": [{"branches": 20, "range_cm-1": [0, 177], "kinetic_energy_percent": {"Sr": 59, "Ge": 23, "Ga": 17}}, {"branches": 8, "range_cm-1": [225, 342], "kinetic_energy_percent": {"N": 49, "Ga": 29, "Ge": 18}}, {"branches": 2, "range_cm-1": [603, 651], "kinetic_energy_percent": {"N": 90}}], "zero_point_energy_meV_per_atom": 34.8, "vibrational_free_energy_meV_per_atom": {"50 K": 34, "100 K": 30, "200 K": 11, "298 K": -19, "600 K": -153, "1000 K": -389}, "vibrational_entropy_J_per_K_mol_atoms": {"50 K": 3.7, "100 K": 11.8, "200 K": 24.7, "298 K": 33.5, "600 K": 50.1, "1000 K": 62.7}, "isochoric_heat_capacity_J_per_K_mol_atoms": {"50 K": 7.8, "100 K": 15.6, "200 K": 21.1, "298 K": 22.8, "600 K": 24.3, "1000 K": 24.7}, "isochoric_specific_heat_at_298_K_J_per_g_K": 0.344, "mean_on_site_force_constant_N_per_m": {"Sr": 81, "Ga": 179, "Ge": 103, "N": 139}, "rms_displacement_along_one_axis_at_298_K_Å": {"Sr": 0.094, "Ga": 0.089, "Ge": 0.096, "N": 0.098}, "rms_displacement_along_one_axis_at_0_K_Å": {"Sr": 0.043, "Ga": 0.042, "Ge": 0.045, "N": 0.064}, "rms_displacement_by_axis_at_298_K_Å": {"Sr": {"a": 0.094, "b": 0.096, "c": 0.093}, "Ga": {"a": 0.083, "b": 0.086, "c": 0.101}, "Ge": {"a": 0.091, "b": 0.083, "c": 0.115}, "N": {"a": 0.086, "b": 0.102, "c": 0.109}}}, "ground_state": {"method": "r²SCAN", "program": "dft", "energy_above_hull_meV_per_atom": 0, "magnetic_order": "none"}, "notes_on_the_results": {"notes": ["With so small a gap the electrons are smeared by 0.15 eV, as a metal's are, which can put some of them across it.", "The band gap in r²SCAN is too small for Born charges, so the LO–TO splitting is left out near Γ, and the top of each band of modes may be too low. So may the highest frequency, and any gap between the bands may be too wide or not be real.", "The zone's boundary is listed only where a wave doubles the cell. The softest mode there has 49% of its kinetic energy on Sr, 26% on Ga and 21% on Ge, and moves the atoms mostly along a.", "The remaining notes are on the crystal's structure and ground state.", "In r²SCAN, a gap as narrow as this crystal's is often half the real one, or less."]}, "run_times": {"this_property": ["r²SCAN single point, 83 runs: from 15 s (10 atoms, 288 k-points) to 66 s (20 atoms, 144 k-points) on 16 vCPUs (AMD EPYC), summing to 58 min.", "phonopy, phonon spectrum and thermal properties from given force constants (10 atoms): 2 s on 4 vCPUs (Intel Xeon).", "phonopy, phonon density of states from given force constants (10 atoms): 1 s on 4 vCPUs (Intel Xeon).", "phonopy, phonon dispersion from given force constants (10 atoms): 2 s on 4 vCPUs (Intel Xeon).", "Together these used 16 vCPU-hours."]}}